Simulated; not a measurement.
{"formula": "C8H10N4OS2", "space_group": "P2_1", "property": "electric field gradients and quadrupole couplings", "method": {"name": "r²SCAN+rVV10", "program": "dft", "known_error": "In our tests on 74 crystals, 83 quadrupole couplings of various elements lay typically 10% from the measured ones, and within 25% four times in five, though small ones can be far off."}, "notes": ["The gradients are for atoms at rest. Vzz is the tensor's principal value of largest size. A coupling is the size of eQVzz/h, for the isotope's tabulated quadrupole moment Q (Stone, IAEA, INDC(NDS)-0833, 2021). A site's number counts its element's sites in the structure's order.", "Our tests had no ²H, and no ¹⁴N in a molecule. Where water or a CH₃, NH₃ or NH₄ group turns, a measured coupling is an average, and can be far smaller."], "caution": "Some of these results are doubtful; see the notes after them.", "structure": {"cell": {"a": 3.837, "b": 6.358, "c": 20.817, "beta": 92.53}, "sites": [["C", "2a", 0.0474, 0, 0.3065], ["C", "2a", 0.0836, 0.8593, 0.4182], ["C", "2a", 0.085, 0.5583, 0.8564], ["C", "2a", 0.1637, 0.8364, 0.354], ["C", "2a", 0.2375, 0.3247, 0.2102], ["C", "2a", 0.317, 0.5376, 0.4393], ["C", "2a", 0.4097, 0.5188, 0.3756], ["C", "2a", 0.4377, 0.2652, 0.9334], ["H", "2a", 0.0413, 0.5014, 0.5652], ["H", "2a", 0.0382, 0.4341, 0.2252], ["H", "2a", 0.3249, 0.8494, 0.2366], ["H", "2a", 0.2428, 0.2556, 0.9698], ["H", "2a", 0.3454, 0.3801, 0.1657], ["H", "2a", 0.4418, 0.3099, 0.2478], ["H", "2a", 0.3856, 0.8963, 0.0564], ["H", "2a", 0.3759, 0.4116, 0.4732], ["H", "2a", 0.4509, 0.8818, 0.6406], ["H", "2a", 0.4189, 0.6173, 0.0684], ["O", "2a", 0.1336, 0.6497, 0.6787], ["N", "2a", 0.0899, 0.1155, 0.199], ["N", "2a", 0.1514, 0.9658, 0.2461], ["N", "2a", 0.1598, 0.7085, 0.4612], ["N", "2a", 0.3337, 0.6688, 0.3327], ["S", "2a", 0.1457, 0.7204, 0.9178], ["S", "2a", 0.2312, 0.2945, 0.8549]], "relaxed_in": "r²SCAN+rVV10", "starting_structure": "a measured one from the Crystallography Open Database"}, "values": {"sites": {"C1": {"Vzz_1e21_V_per_m2": 3.19, "asymmetry": 0.6}, "C2": {"Vzz_1e21_V_per_m2": 3.27, "asymmetry": 0.59}, "C3": {"Vzz_1e21_V_per_m2": 2.02, "asymmetry": 0.9}, "C4": {"Vzz_1e21_V_per_m2": 2.34, "asymmetry": 0.54}, "C5": {"Vzz_1e21_V_per_m2": 4.06, "asymmetry": 0.13}, "C6": {"Vzz_1e21_V_per_m2": 3.43, "asymmetry": 0.55}, "C7": {"Vzz_1e21_V_per_m2": 3.49, "asymmetry": 0.69}, "C8": {"Vzz_1e21_V_per_m2": 3.18, "asymmetry": 0.08}, "H1": {"Vzz_1e21_V_per_m2": 2.71, "asymmetry": 0.06, "isotope": "2H", "quadrupole_coupling_size_MHz": 0.187, "highest_NQR_line_MHz": 0.143}, "H2": {"Vzz_1e21_V_per_m2": 2.77, "asymmetry": 0.09, "isotope": "2H", "quadrupole_coupling_size_MHz": 0.191, "highest_NQR_line_MHz": 0.148}, "H3": {"Vzz_1e21_V_per_m2": 3.27, "asymmetry": 0.18, "isotope": "2H", "quadrupole_coupling_size_MHz": 0.226, "highest_NQR_line_MHz": 0.18}, "H4": {"Vzz_1e21_V_per_m2": 2.77, "asymmetry": 0.04, "isotope": "2H", "quadrupole_coupling_size_MHz": 0.191, "highest_NQR_line_MHz": 0.145}, "H5": {"Vzz_1e21_V_per_m2": 2.72, "asymmetry": 0.08, "isotope": "2H", "quadrupole_coupling_size_MHz": 0.188, "highest_NQR_line_MHz": 0.145}, "H6": {"Vzz_1e21_V_per_m2": 2.71, "asymmetry": 0.09, "isotope": "2H", "quadrupole_coupling_size_MHz": 0.187, "highest_NQR_line_MHz": 0.144}, "H7": {"Vzz_1e21_V_per_m2": 2.74, "asymmetry": 0.05, "isotope": "2H", "quadrupole_coupling_size_MHz": 0.19, "highest_NQR_line_MHz": 0.145}, "H8": {"Vzz_1e21_V_per_m2": 2.77, "asymmetry": 0.08, "isotope": "2H", "quadrupole_coupling_size_MHz": 0.192, "highest_NQR_line_MHz": 0.148}, "H9": {"Vzz_1e21_V_per_m2": 2.66, "asymmetry": 0.07, "isotope": "2H", "quadrupole_coupling_size_MHz": 0.184, "highest_NQR_line_MHz": 0.141}, "H10": {"Vzz_1e21_V_per_m2": 2.75, "asymmetry": 0.05, "isotope": "2H", "quadrupole_coupling_size_MHz": 0.19, "highest_NQR_line_MHz": 0.145}, "O": {"Vzz_1e21_V_per_m2": -15.1, "asymmetry": 0.21, "isotope": "17O", "quadrupole_coupling_size_MHz": 9.34, "highest_NQR_line_MHz": 2.78}, "N1": {"Vzz_1e21_V_per_m2": -12.0, "asymmetry": 0.55, "Vzz_axis": "at 88° to its shortest bond (to C)", "isotope": "14N", "quadrupole_coupling_size_MHz": 5.94, "highest_NQR_line_MHz": 5.27}, "N2": {"Vzz_1e21_V_per_m2": -10.4, "asymmetry": 0.73, "Vzz_axis": "at 87° to the line to its nearest atom, an H", "isotope": "14N", "quadrupole_coupling_size_MHz": 5.13, "highest_NQR_line_MHz": 4.78}, "N3": {"Vzz_1e21_V_per_m2": -10.5, "asymmetry": 0.48, "Vzz_axis": "at 57° to its shortest bond (to C)", "isotope": "14N", "quadrupole_coupling_size_MHz": 5.2, "highest_NQR_line_MHz": 4.53}, "N4": {"Vzz_1e21_V_per_m2": -10.4, "asymmetry": 0.48, "Vzz_axis": "at 57° to its shortest bond (to C)", "isotope": "14N", "quadrupole_coupling_size_MHz": 5.12, "highest_NQR_line_MHz": 4.45}, "S1": {"Vzz_1e21_V_per_m2": -19.3, "asymmetry": 0.92, "isotope": "33S", "quadrupole_coupling_size_MHz": 32.4, "highest_NQR_line_MHz": 18.4}, "S2": {"Vzz_1e21_V_per_m2": -20.0, "asymmetry": 0.9, "isotope": "33S", "quadrupole_coupling_size_MHz": 33.6, "highest_NQR_line_MHz": 18.9}}}, "ground_state": {"method": "r²SCAN+rVV10", "program": "dft", "energy_above_hull_meV_per_atom": 255, "magnetic_order": "none"}, "notes_on_the_results": {"notes": ["By Löwdin's projections, N1's p orbital along the axis of Vzz holds 1.60 electrons, and the two across it 1.10 each on average; N2's p orbital along the axis of Vzz holds 1.63 electrons, and the two across it 1.17 each on average; N3's p orbital along the axis of Vzz holds 1.63 electrons, and the two across it 1.12 each on average. These counts move charge from anions to cations, so they compare only between sites with like neighbours, and to about 0.03 electron. In our tests such counts followed large changes of a gradient, but not always those of about 10%.", "Where the asymmetry is near 1, Vzz's sign and axis say little.", "The remaining notes are on the crystal's structure and ground state.", "Its volume ends 7% smaller and its cell's a ends 6% shorter than in the measured structure from which it began. The calculation leaves out thermal and zero-point expansion.", "In our tests on crystals of molecules, so narrow a gap in r²SCAN+rVV10 was typically 25 to 40% narrower than HSE06's, which may itself be too narrow."]}, "run_times": {"this_property": ["r²SCAN+rVV10 single point with electric field gradients (50 atoms, 80 k-points): 23 s on 16 vCPUs (AMD EPYC).", "r²SCAN+rVV10 single point (50 atoms, 80 k-points): 31 s on 16 vCPUs (AMD EPYC).", "Together these used 14 vCPU-minutes."]}}